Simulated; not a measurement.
{"formula": "RuSb2", "space_group": "Pnnm", "property": "each d shell's own U and V, and the gap and moments with them", "method": {"name": "linear response for U and V, starting from the crystal as relaxed in r²SCAN", "program": "dft", "settings": {"element": "Ru"}, "run_in": "PBEsol+U+V", "as_run": ["The DFT code calculated U and V by linear response in PBEsol, without spin and with no atom moved, and repeated that until they were self-consistent."], "by_quantity": ["band gap: PBEsol with its own U and V"], "in_general": "U, the repulsion within a d shell, and V, that with the ligands' p shells, come from their occupations' response to shifted levels, self-consistently in PBEsol, on the ground state's structure and magnetic order. A U belongs to its functional and orbitals, here the 2+ ions'. Gaps missed measured ones by 0.7 eV on average. A 3d oxide's valence top can be falsely O p, as in LiCoO₂. The DFT code calculates the states, their responses and each U and V. Our own scripts take means, gaps and orbitals' shares from its outputs, and the middle of any V that it gives only as a range.", "caveats": ["U and V are calculated, but the orbitals on which they act were chosen here partly for giving gaps nearer to some measured ones, perhaps including this crystal's."]}, "notes": ["The DFT code calculated U and V by linear response in PBEsol, without spin and with no atom moved, and repeated that until they were self-consistent."], "values": {"mean_U_by_linear_response_in_eV": 5.34, "mean_V_to_the_ligands_by_linear_response_in_eV": 0.42, "band_gap_by_PBEsol+U+V_in_eV": 0.25, "largest_moment_of_an_atom_by_PBEsol+U+V_in_μB": 0, "d_share_of_the_valence-band_top_by_PBEsol+U+V_in_%": 7}, "structure": {"cell": {"a": 5.979, "b": 6.714, "c": 3.214}, "sites": [["Ru", "2a", 0, 0, 0], ["Sb", "4g", 0.1825, 0.3588, 0]], "relaxed_in": "r²SCAN", "starting_structure": "a measured one from the Crystallography Open Database"}, "notes_on_the_results": {"notes": ["U: Ru 5.34 eV. V: Ru–Sb 0.47 eV at 2.64 Å and 0.40 eV at 2.66 Å.", "Raising the d levels of one Ru atom drives electrons out of its shell at 0.715 per eV with the potential held, and at 0.157 once the other electrons have responded. U is roughly the difference of those two rates' reciprocals.", "Occupations of the natural d orbitals, out of 1: Ru, 7.27 electrons, 0.91, 0.89, 0.69, 0.64, 0.51 of each spin.", "Band gap: U and V give 0.25 eV, the same U alone gives 0.20 eV, and plain PBEsol gives none.", "Within 0.3 eV of the k-mesh's band edges, the valence band is 87% Sb p and 7% Ru d, and the conduction band 61% Ru d and 32% Sb p. Here d is counted on the 2+ ions' orbitals."]}, "run_times": {"this_calculation": ["PBEsol+U+V self-consistent Hubbard parameters by DFPT with ground states and bands (6 atoms, 108 k-points, 4-point q-mesh): 2.2 min on 4 vCPUs (AMD EPYC)."]}}